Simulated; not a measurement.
{"formula": "Pt2Al3", "space_group": "P-3m1", "property": "phonon-limited electrical resistivity", "method": {"name": "Harmonic phonons and their coupling to the electrons by linear response in PBEsol, with spin–orbit coupling, and then the Boltzmann equation, whose result our own script scales to the converged plasma energy", "program": "dft", "known_error": "In our tests on 16 heavy metals it gave 0.6 to 1.3 times the measured resistivities, and typically 0.85 times."}, "notes": ["The mesh of phonons stands for a supercell 13 Å wide. The electrons' smearing of 0.4 eV, with which the phonons were calculated, can hide a weak charge-density wave. For the sums over the Fermi surface, the phonons and their coupling were interpolated onto a much denser mesh.", "The resistivity that is given without an axis is the inverse of the conductivity's mean over directions, the mean free path is a mean too, and the plasma energy a root mean square.", "In our tests on 19 superconductors, which were without spin–orbit coupling, λ in PBEsol missed the value inferred from experiment by a factor of 1.4 on average.", "It's in PBEsol since we don't run r²SCAN's linear response with spin–orbit coupling."], "caution": "Some of these results are doubtful; see the notes after them.", "values": {"resistivity_300K_microohm_cm": 7.0, "resistivity_by_axis_300K_microohm_cm": {"a": 5.8, "c": 12}, "resistivity_rise_300K_percent_per_K": 0.39, "resistivity_77K_microohm_cm": 0.93, "resistivity_of_8nm_wire_along_best_of_three_axes_300K_microohm_cm": 21, "current_weighted_mean_free_path_300K_nm": 26, "drude_lifetime_300K_fs": 26, "electronic_thermal_conductivity_by_wiedemann_franz_300K_W_per_m_K": 110, "plasma_energy_eV": 5.2, "plasma_energy_by_axis_eV": {"a": 5.7, "c": 3.9}, "root_mean_square_fermi_speed_1e6_m_per_s": 0.96, "states_of_both_spins_at_fermi_level_per_eV_per_atom": 0.18, "electron_phonon_coupling_lambda": 0.17, "transport_electron_phonon_coupling": 0.17, "phonon_energy_below_which_half_of_the_transport_coupling_lies_meV": 17, "phonon_energy_below_which_half_of_the_resistivity_at_77K_lies_meV": 13}, "structure": {"cell": {"a": 4.211, "c": 5.189}, "sites": [["Pt", "2d", "1/3", "2/3", 0.1662], ["Al", "1a", 0, 0, 0], ["Al", "2d", "1/3", "2/3", 0.647]], "relaxed_in": "r²SCAN", "starting_structure": "a calculated one from the Materials Project"}, "ground_state": {"method": "r²SCAN", "program": "dft", "energy_above_hull_meV_per_atom": 0, "magnetic_order": "none"}, "notes_on_the_results": {"notes": ["The values aren't for the structure given, but for the one to which it relaxes again in PBEsol without spin–orbit coupling, where its volume is 0.4% smaller.", "In μΩ cm, the resistivity is 1207 times the transport coupling, λ_tr, over the square of the plasma energy in eV, times 0.92 for how fully 300 K excites the phonons, and times 0.99 for the rest: the current favours the states that scatter least, and the bands change within kT of the Fermi level. The rise with temperature and the value at 77 K are by Ziman's formula, which at 77 K lay 10 to 80% above the full Boltzmann equation in our tests.", "The wire is a square one along a, the best of three directions at right angles, whose walls scatter every electron diffusely. Wires in other directions may differ: in our two tests on cubic metals, they gave up to 7% more in NiAl, and about twice as much in ReO₃.", "The mean free path isn't scaled to the converged plasma energy, and its convergence with the mesh for the Fermi surface wasn't checked. With an eighth of the points on the mesh for the Fermi surface, the resistivity comes out within 1%, and the wire's differs by under 1%. The full mesh's density of states is within 3% of the converged one. The phonons' own mesh wasn't refined. At q = (0.5, 0, 0) and q = (0.5, 0, 0.5) in the reciprocal axes of the cell that is given, where a distortion would double the primitive cell, the phonons are merely interpolated, so an instability there could be missed.", "The remaining notes are on the crystal's structure and ground state.", "Learned potentials relaxed some other structures of this formula and put them higher, and DFT didn't calculate them, so one may still be lower."]}, "run_times": {"this_property": ["PBEsol single point, 2 runs (5 atoms): 4 s (144 k-points) and 7 s (1,152 k-points) on 4 vCPUs (Intel Xeon).", "PBEsol relaxation (5 atoms, 525 k-points, 5 steps): 7 s on 4 vCPUs (Intel Xeon).", "PBEsol+SOC DFPT electron–phonon coupling with its ground state, Boltzmann resistivity and Eliashberg equations (5 atoms, 486 k-points, 18-point q-mesh, 9,216-point fine k- and q-mesh): 38 min on 60 vCPUs (Intel Xeon).", "Together these used 38 vCPU-hours."]}}